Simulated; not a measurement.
{"formula": "K2RuCl2F4", "space_group": "C2/m", "property": "relaxed structure and formation energy", "method": {"name": "r²SCAN", "program": "dft", "known_error": "On oxides and halides in our tests, it missed measured formation enthalpies by 0.07 eV per atom and volumes by 1% on average. Its competing phases and elements may have used any of our builds. Put on one zero, their energies agreed within 0.13 meV per atom in nine of ten, but about one magnetic run in fifty ended in another state."}, "notes": ["A learned potential took the relaxation's first steps, and DFT finished it. No distortion of lower symmetry was looked for, except any that an order of spins or orbitals brings, so the crystal may be unstable against one.", "The hull is built from a list of measured and predicted phases of these elements, in the same method. Most of those were relaxed by a learned potential and then loosely by DFT, which in a few left the potential's cell as it was.", "In our tests the cohesive energies of 22 transition metals missed by 0.4 eV per atom on average, and a compound carries its elements' errors in proportion.", "A label such as F1 counts that element's sites, in the structure's order.", "The crystal's structure is within 0.1 Å of space group I4/m.", "The formation energy is relative to bcc K, hcp Ru, Cl₂ molecules and F₂ molecules.", "Our list of phases has no other structure of this formula, so none was compared.", "Its gap is called direct or indirect in the zone of the magnetic cell, which is 4 times as large as the crystal's primitive cell and folds its bands.", "The calculation leaves out spin–orbit coupling, which is strong on Ru, and can change or remove the moments, and with them the order and any gap.", "r²SCAN can choose the wrong magnetic order, or give one to a crystal that really has none."], "caution": "Some of these results are doubtful; see the notes after them.", "values": {"formation_energy_eV_per_atom": -2.228, "energy_above_hull_meV_per_atom": 0, "cohesive_energy_eV_per_atom": 3.8, "band_gap_eV": 0.67, "gap_is_direct": true, "least_direct_gap_eV": 0.67, "density_g_per_cm3": 2.76, "volume_Å3_per_atom": 21.79, "magnetic_order": "antiferromagnetic", "kind_of_order_is_decided_in_this_method": false, "net_moment_μB_per_formula_unit": 0.0, "dimensions_of_bonding": 3, "is_polar": false, "nearest_neighbours_Å": {"Ru–F": 1.92, "Ru–Cl": 2.35, "K–F": 2.65}, "neighbours": {"K": "4 F at 2.65 Å and 4 Cl (2 at 3.35 and 2 at 3.37 Å)", "Ru": "4 F at 1.92 Å and 2 Cl at 2.35 Å [RuF₄Cl₂ octahedron]", "Cl": "1 Ru at 2.35 Å and 4 K (2 at 3.35 and 2 at 3.37 Å)", "F1": "1 Ru at 1.92 Å and 2 K at 2.65 Å", "F2": "1 Ru at 1.92 Å and 2 K at 2.65 Å"}, "shortest_distances_of_other_pairs_Å": {"K–Ru": 3.99}, "lowest_mixture_of_other_formulas": [{"formula": "K2RuF6", "space_group": "P-3m1", "share_of_atoms": 0.667, "formation_energy_eV_per_atom": -2.597, "structure_is_by_analogy": true}, {"formula": "K2RuCl6", "space_group": "I4/mmm", "share_of_atoms": 0.333, "formation_energy_eV_per_atom": -1.482, "structure_is_from": "the Materials Project"}], "energy_above_that_mixture_meV_per_atom": -3}, "structure": {"cell": {"a": 9.46, "b": 8.723, "c": 6.687, "beta": 134.7}, "sites": [["K", "4g", 0, 0.2495, 0], ["Ru", "2c", 0, 0, 0.5], ["Cl", "4h", 0, 0.2691, 0.5], ["F", "4i", 0.0556, 0, 0.2734], ["F", "4i", 0.2818, 0, 0.8251]], "relaxed_in": "r²SCAN", "before_relaxation": {"source": "a calculated one from the Alexandria database", "space_group": "I4/mmm", "cell": {"a": 6.544, "c": 8.669}, "sites": [["K", "4d", 0, 0.5, 0.25], ["Ru", "2a", 0, 0, 0], ["Cl", "4e", 0, 0, 0.2701], ["F", "8h", 0.211, 0.211, 0]]}}, "notes_on_the_results": {"notes": ["The crystal's relaxation began in space group I4/mmm with 9 atoms in the primitive cell, and didn't keep that symmetry.", "The magnetic order is undecided, since the lowest states are too close to rank with confidence.", "The gap depends on the order: in r²SCAN and on the same k-points, another state, with a net moment of 2.0 μB per formula unit, has a gap that is 0.06 eV narrower.", "Without a U, the gap in r²SCAN of a compound with moments on an open d shell can be several times too narrow."]}, "run_times": {"relaxation_and_ground_state": ["The learned potential PET-MAD, first guess at the structure, which DFT may not use (9 atoms): 13 s on 4 vCPUs (Intel Xeon).", "r²SCAN single point, 12 runs (spin-polarised): from 16 s (9 atoms, 5×5×5 k-mesh, light settings) to 70 s (18 atoms, 72 k-points, light settings) on 4 vCPUs (Intel Xeon), summing to 6.8 min.", "r²SCAN relaxation (9 atoms, 6×6×6 k-mesh, spin-polarised, 4 steps): 36 s on 16 vCPUs (AMD EPYC).", "r²SCAN single point, 4 runs (9 atoms): from 8 s (192 k-points, light settings) to 24 s (6×6×6 k-mesh, spin-polarised) on 4 vCPUs (Intel Xeon), summing to 56 s.", "r²SCAN single point, 10 runs (spin-polarised): from 7 s (18 atoms, 108 k-points) to 71 s (36 atoms, 64 k-points, light settings) on 16 vCPUs, summing to 5.2 min.", "r²SCAN relaxation, 7 runs (spin-polarised): from 13 s (9 atoms, 5×5×5 k-mesh, 9 steps) to 2.8 min (36 atoms, 36 k-points, 31 steps) on 16 vCPUs, summing to 6.9 min.", "r²SCAN single point with band energies, 2 runs (36 atoms, 60 k-points, spin-polarised): 2.8 min (bands at 64 k-points) and 3.5 min (bands at 132 k-points) on 16 vCPUs (Intel Xeon).", "Together these used 5.6 vCPU-hours."]}}